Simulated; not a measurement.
{"formula": "TaFePt6", "space_group": "P4/mmm", "property": "magnetic ground state among collinear orders", "method": {"name": "r²SCAN", "program": "dft", "known_error": "On metals of V to Ni other than oxides and halides in our tests, it told rightly whether a magnet has a net moment or is an antiferromagnet in 82 of 96, made strong magnets' net moments 14% too large on average, and gave moments to 13 of 22 that have no magnetic order. Its competing phases and elements may have used one too. Put on one zero, their energies agreed within 0.13 meV per atom in nine of ten, but about one magnetic run in fifty ended in another state."}, "notes": ["The moments are spins alone, and a site's is that within a sphere whose radius is about 0.4 of its atom's shortest bond.", "The values with spin–orbit coupling rest on a further run, with no atom moved and the spins started along c. All the others leave it out.", "r²SCAN can give a metal moments that are too large, or that the real one lacks, and can choose the wrong order."], "caution": "Some of these results are doubtful; see the notes after them.", "structure": {"cell": {"a": 5.564, "c": 3.916}, "sites": [["Ta", "1a", 0, 0, 0], ["Fe", "1c", 0.5, 0.5, 0], ["Pt", "2f", 0, 0.5, 0], ["Pt", "4k", 0.2491, 0.2491, 0.5]], "relaxed_in": "r²SCAN", "starting_structure": "a calculated one from the Alexandria database"}, "values": {"magnetic_order": "antiferromagnetic", "kind_of_order_is_decided_in_this_method": true, "net_moment_μB_per_formula_unit": 0.0, "site_moments_μB": {"Fe": [3.58, -3.58]}, "with_spin_orbit": {"sizes_of_spin_moments_μB": {"Fe": 3.57}}, "without_it_on_the_same_k_points": {"sizes_of_spin_moments_μB": {"Fe": 3.58}}, "list_of_orders": [{"order": "the ground state's order (spins opposed in all of the Fe–Fe pairs at 3.93 Å and all at 5.56 Å)", "energy_meV_per_magnetic_atom": -59}, {"order": "spins opposed in none of the Fe–Fe pairs at 3.93 Å and all at 5.56 Å", "energy_meV_per_magnetic_atom": -48}, {"order": "spins opposed in all of the Fe–Fe pairs at 3.93 Å and half at 5.56 Å", "energy_meV_per_magnetic_atom": -11.1}, {"order": "spins opposed in none of the Fe–Fe pairs at 3.93 Å and half at 5.56 Å", "energy_meV_per_magnetic_atom": -6.9}, {"order": "parallel spins", "energy_meV_per_magnetic_atom": 0}]}, "ground_state": {"method": "r²SCAN", "program": "dft", "energy_above_hull_meV_per_atom": 0}, "notes_on_the_results": {"notes": ["By their coarse meshes of k-points, the list's energies can be several meV off.", "Spins are opposed in all of the Fe–Fe pairs at 3.92 Å and in all at 5.56 Å. The spins form alternating (111) layers, 2.8 Å apart.", "This is the lowest state found from seven collinear starts. The list's distances and energies, per Fe, are from rougher runs with fewer k-points, on the structure relaxed from parallel spins. With the two compared states relaxed and with the full k-points, this state lies 60 meV per Fe below parallel spins. The list leaves out further states, from +5.4 up.", "By our own fit to the orders' energies, the couplings compete. So a non-collinear order, which this search leaves out, may be lower."]}}